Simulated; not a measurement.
{"formula": "PdAuF6", "space_group": "P2_1/c", "property": "phonon spectrum", "method": {"name": "harmonic phonons by finite displacements in r²SCAN+rVV10", "program": "The DFT code for the forces and phonopy 4.13 for the interpolation, with our own scripts for the force constants and sums", "known_error": "In our tests of r²SCAN on magnetic insulators, mostly with a U, the highest optical frequency at Γ, without any longitudinal shift, was typically 1% from the measured one and at worst 35% (17 crystals), and the entropy, which lacks the spins' part, up to 22% too low (4)."}, "notes": ["The force constants are from frozen waves at 8 distinct wavevectors, on a superlattice that is at least 9 Å across.", "The LO–TO splitting is from Born charges and ε∞ found by perturbation theory with PBEsol+U, on the crystal as relaxed in PBEsol+U, with a U of 2.5 eV on Au, so the longitudinal modes and the highest frequency are less sure than the rest.", "The optical frequencies at Γ are without the shift of the longitudinal modes.", "The sums over the modes are given whether or not the crystal survives to each temperature, and leave out anharmonicity, thermal expansion and the spins' part.", "An instability between the calculated wavevectors could be missed, as could a weak one to a uniform strain.", "The Debye temperature is that of a Debye spectrum with the same mean frequency, and can lie far from the usual one, which rests on the sound waves.", "The dispersion's lines are in the reciprocal axes of the conventional cell, and run from Γ up to the wave that doubles the primitive cell. A point with * is interpolated, which is least sure for the lowest branches, and can make a real mode imaginary. At ζ = 0 the longitudinal modes have their shift for that direction. On a superlattice under 10 Å across, a low mode with * can be off by half or more, as one was in our test of HfVGe. Here the interpolation may well make the lowest modes too soft.", "Wavevectors q are in the reciprocal axes of the conventional cell.", "The values leave out spin–orbit coupling.", "The remaining notes are on the crystal's structure and ground state.", "Without a U, the gap in r²SCAN+rVV10 of a compound with moments on an open d shell can be several times too narrow.", "With spin–orbit coupling a gap in r²SCAN+rVV10 is usually too narrow, so it needn't be nearer the real one than the gap without.", "r²SCAN+rVV10 can choose the wrong magnetic order, or give one to a crystal that really has none."], "caution": "Some of these results are doubtful; see the notes after them.", "values": {"has_imaginary_modes": null, "highest_frequency_cm-1": 625, "optical_frequencies_at_gamma_cm-1": [23, 26, 75, 76, 103, 103, 109, 111, 120, 142, 148, 153, 161, 165, 180, 203, 206, 218, 218, 220, 224, 262, 264, 265, 270, 272, 274, 287, 291, 366, 369, 394, 397, 471, 472, 488, 489, 527, 527, 541, 543, 558, 558, 590, 608], "highest_longitudinal_frequency_at_gamma_cm-1": 625, "frequencies_at_zone_boundary_cm-1": {"q = (0, 0, 1/2)": [11, 11, 18, 18, 64, 64, 94, 94, 97, 97, 121, 121, 146, 146, 156, 156, 180, 180, 202, 202, 220, 220, 223, 223, 256, 256, 268, 268, 275, 275, 288, 288, 369, 369, 396, 396, 472, 472, 488, 488, 534, 534, 544, 544, 558, 558, 613, 613], "q = (0, 1/2, 0)": [35, 35, 58, 58, 83, 83, 88, 88, 99, 99, 116, 116, 120, 120, 128, 128, 170, 170, 208, 208, 218, 218, 226, 226, 261, 261, 266, 266, 315, 315, 321, 321, 343, 343, 349, 349, 507, 507, 513, 513, 524, 524, 528, 528, 569, 569, 598, 598], "q = (1/2, 0, 1/2)": [44, 44, 61, 61, 71, 71, 90, 90, 103, 103, 108, 108, 127, 127, 147, 147, 185, 185, 199, 199, 210, 210, 227, 227, 251, 251, 260, 260, 310, 310, 326, 326, 346, 346, 356, 356, 507, 507, 512, 512, 523, 523, 529, 529, 571, 571, 598, 598], "q = (1/2, 1/2, 1/2)": [54, 54, 64, 64, 73, 73, 80, 80, 101, 101, 111, 111, 138, 138, 142, 142, 155, 155, 184, 184, 229, 229, 237, 237, 257, 257, 262, 262, 272, 272, 294, 294, 373, 373, 402, 402, 474, 474, 497, 497, 527, 527, 548, 548, 561, 561, 598, 598], "q = (1/2, 0, 0)": [60, 61, 63, 66, 72, 77, 84, 84, 87, 100, 101, 111, 125, 130, 145, 160, 180, 196, 197, 203, 205, 217, 226, 227, 244, 248, 257, 263, 306, 312, 322, 327, 348, 348, 353, 359, 507, 507, 511, 514, 526, 527, 534, 537, 558, 558, 599, 612], "q = (0, 1/2, 1/2)": [60, 60, 66, 66, 69, 69, 86, 86, 91, 91, 118, 118, 120, 120, 131, 131, 174, 174, 208, 208, 222, 222, 224, 224, 256, 256, 266, 266, 316, 316, 320, 320, 343, 343, 350, 350, 507, 507, 513, 513, 528, 528, 535, 535, 555, 555, 607, 607], "q = (1/2, 1/2, 0)": [60, 60, 65, 65, 75, 75, 86, 86, 96, 96, 107, 107, 137, 137, 149, 149, 154, 154, 185, 185, 230, 230, 234, 234, 251, 251, 266, 266, 270, 270, 294, 294, 374, 374, 402, 402, 473, 473, 498, 498, 534, 534, 548, 548, 561, 561, 598, 598]}, "dispersion_cm-1": {"(ζ, 0, 0)": {"ζ = 0": [0, 0, 0, 24, 26, 75, 76, 103, 109, 111, 113, 120, 142, 150, 153, 162, 165, 180, 203, 206, 217, 219, 220, 224, 262, 264, 265, 270, 272, 275, 287, 291, 366, 369, 394, 397, 471, 472, 488, 489, 527, 527, 543, 547, 558, 580, 602, 608], "ζ = 1/4*": [36, 38, 42, 54, 57, 69, 83, 87, 103, 107, 108, 120, 132, 139, 145, 153, 185, 192, 194, 202, 208, 220, 224, 227, 250, 254, 261, 264, 284, 291, 309, 312, 350, 356, 382, 383, 487, 490, 497, 499, 526, 530, 540, 542, 566, 571, 599, 607], "ζ = 1/2": [60, 61, 63, 66, 72, 77, 84, 84, 87, 100, 101, 111, 125, 130, 145, 160, 180, 196, 197, 203, 205, 217, 226, 227, 244, 248, 257, 263, 306, 312, 322, 327, 348, 348, 353, 359, 507, 507, 511, 514, 526, 527, 534, 537, 558, 558, 599, 612]}, "(0, ζ, 0)": {"ζ = 0": [0, 0, 0, 23, 26, 75, 76, 103, 103, 109, 111, 120, 148, 149, 157, 161, 165, 180, 203, 206, 218, 219, 220, 224, 262, 264, 265, 270, 272, 274, 287, 291, 366, 369, 394, 397, 471, 472, 488, 489, 527, 527, 541, 551, 558, 590, 592, 609], "ζ = 1/4*": [15, 28, 39, 53, 55, 63, 89, 99, 103, 105, 113, 114, 132, 134, 142, 149, 171, 172, 211, 212, 214, 216, 219, 230, 259, 262, 268, 268, 283, 289, 303, 308, 354, 356, 378, 379, 486, 488, 500, 502, 522, 527, 539, 542, 563, 585, 592, 605], "ζ = 1/2": [35, 35, 58, 58, 83, 83, 88, 88, 99, 99, 116, 116, 120, 120, 128, 128, 170, 170, 208, 208, 218, 218, 226, 226, 261, 261, 266, 266, 315, 315, 321, 321, 343, 343, 349, 349, 507, 507, 513, 513, 524, 524, 528, 528, 569, 569, 598, 598]}, "(0, 0, ζ)": {"ζ = 0": [0, 0, 0, 24, 26, 75, 76, 103, 109, 111, 112, 120, 142, 149, 153, 163, 165, 180, 203, 206, 217, 219, 220, 224, 262, 265, 265, 270, 272, 274, 287, 291, 366, 369, 394, 397, 471, 472, 488, 489, 527, 527, 543, 543, 558, 558, 608, 625], "ζ = 1/4*": [5, 9, 19, 24, 34, 77, 82, 100, 103, 103, 118, 121, 143, 148, 154, 160, 172, 181, 202, 204, 218, 219, 221, 224, 258, 261, 266, 271, 273, 274, 287, 290, 367, 369, 395, 397, 471, 472, 488, 489, 531, 531, 543, 544, 558, 558, 609, 621], "ζ = 1/2": [11, 11, 18, 18, 64, 64, 94, 94, 97, 97, 121, 121, 146, 146, 156, 156, 180, 180, 202, 202, 220, 220, 223, 223, 256, 256, 268, 268, 275, 275, 288, 288, 369, 369, 396, 396, 472, 472, 488, 488, 534, 534, 544, 544, 558, 558, 613, 613]}}, "density_of_states": {"bin_width_cm-1": 40, "percent_of_modes": [3, 10, 12, 9, 6, 10, 10, 5, 5, 5, 0, 1, 7, 10, 4, 3]}, "mean_frequency_cm-1": 277, "mean_frequency_by_element_cm-1": {"Pd": 267, "Au": 108, "F": 306}, "debye_temperature_of_the_mean_frequency_K": 531, "widest_gap_cm-1": 69, "branch_groups": [{"branches": 24, "range_cm-1": [0, 237], "kinetic_energy_percent": {"F": 64, "Au": 23, "Pd": 14}}, {"branches": 12, "range_cm-1": [244, 402], "kinetic_energy_percent": {"F": 87}}, {"branches": 12, "range_cm-1": [471, 625], "kinetic_energy_percent": {"F": 86, "Pd": 14}}], "zero_point_energy_meV_per_atom": 51.4, "vibrational_free_energy_meV_per_atom": {"50 K": 51, "100 K": 48, "200 K": 33, "298 K": 10, "600 K": -100, "1000 K": -303}, "vibrational_entropy_J_per_K_mol_atoms": {"50 K": 3.3, "100 K": 8.9, "200 K": 18.8, "298 K": 26.5, "600 K": 42.3, "1000 K": 54.6}, "isochoric_heat_capacity_J_per_K_mol_atoms": {"50 K": 5.3, "100 K": 10.9, "200 K": 17.7, "298 K": 20.8, "600 K": 23.7, "1000 K": 24.5}, "isochoric_specific_heat_at_298_K_J_per_g_K": 0.399, "mean_on_site_force_constant_N_per_m": {"Pd": 706, "Au": 231, "F": 136}, "rms_displacement_along_one_axis_at_298_K_Å": null, "rms_displacement_along_one_axis_at_0_K_Å": null, "rms_displacement_by_axis_at_298_K_Å": null}, "structure": {"cell": {"a": 4.947, "b": 5.332, "c": 10.068, "beta": 125.22}, "sites": [["Pd", "2a", 0, 0, 0], ["Au", "2d", 0.5, 0, 0.5], ["F", "4e", 0.063, 0.0683, 0.2025], ["F", "4e", 0.2419, 0.6873, 0.0831], ["F", "4e", 0.4143, 0.1692, 0.0801]], "relaxed_in": "r²SCAN+rVV10", "starting_structure": "a calculated one from the Alexandria database"}, "ground_state": {"method": "r²SCAN+rVV10", "program": "dft", "energy_above_hull_meV_per_atom": 59, "magnetic_order": "antiferromagnetic"}, "notes_on_the_results": {"notes": ["No mode is imaginary at the wavevectors that were calculated. Between them the interpolation dips to 11i cm⁻¹ in a few modes, which is probably its own error. Calculated directly at q = (1/6, 0, −1/3), where it gave 8i, the lowest mode is 13 cm⁻¹.", "The zone's boundary is listed only where a wave doubles the cell. The softest mode there has 48% of its kinetic energy on Au, 28% on F and 24% on Pd, and moves the atoms mostly along b.", "The displacements are unsettled and may be far off, and the sums at 50 to 200 K are less sure than the rest, since they rest on the longest waves, which the interpolation makes too soft.", "A mode at Γ or on the zone's boundary is too soft, beside the calculation's noise, to be sure of its frequency or that it's real.", "The forces are those of its calculated antiferromagnetic order at 0 K.", "The remaining notes are on the crystal's structure and ground state.", "Another structure of this formula, one built by analogy with a form of AgPdF₆, in space group P-1, lies 10 meV per atom below the crystal."]}, "run_times": {"this_property": ["r²SCAN+rVV10 single point, 132 runs (spin-polarised): from 28 s (16 atoms, 256 k-points) to 14 min (96 atoms, 48 k-points) on 16 vCPUs, summing to 5.6 h.", "PBEsol+U single point, 4 runs (16 atoms, spin-polarised): from 17 s (24 k-points, light settings) to 28 s (48 k-points) on 4 vCPUs (Intel Xeon), summing to 97 s.", "PBEsol+U single point (16 atoms, 192 k-points, spin-polarised): 40 s on 16 vCPUs (Intel Xeon).", "PBEsol+U search for the lowest filling of the orbitals, 2 runs (16 atoms, 12 k-points, spin-polarised, light settings): 13 to 15 s each on 4 vCPUs (Intel Xeon).", "PBEsol+U relaxation, 2 runs (16 atoms, spin-polarised): 18 s (90 k-points, 9 steps) and 22 s (180 k-points, 2 steps) on 16 vCPUs (Intel Xeon).", "PBEsol+U single point with band energies, 2 runs (16 atoms, 180 k-points, spin-polarised): 47 s (bands at 34 k-points) and 49 s (bands at 320 k-points) on 16 vCPUs (Intel Xeon).", "PBEsol+U DFPT permittivity and Born charges with their ground state (16 atoms, 180 k-points, further k-points of its own for the field's response, spin-polarised): 1.7 min on 16 vCPUs (Intel Xeon).", "phonopy, phonon spectrum and thermal properties from given force constants (16 atoms): 5 s on 4 vCPUs (AMD EPYC).", "phonopy, phonon density of states from given force constants (16 atoms): 3 s on 4 vCPUs (AMD EPYC).", "phonopy, phonon dispersion from given force constants (16 atoms): 1 s on 4 vCPUs (AMD EPYC).", "Together these used 91 vCPU-hours."]}}